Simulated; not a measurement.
{"formula": "TiSi2", "space_group": "Fddd", "property": "the elastic constants, and the bulk, shear and Young's moduli", "method": {"name": "small strains, starting from the crystal as relaxed in PBEsol", "program": "our DFT code", "run_in": "PBEsol", "as_run": ["Our DFT code strained the relaxed crystal, in PBEsol."], "in_general": "The cell is strained slightly along each independent direction, its atoms are relaxed, and the elastic constants are read from the stresses, in the ground state's own method and magnetic order. The moduli are Hill's means for a dense polycrystal at 0 K. They say how a perfect crystal gives at first, and nothing of when it yields or breaks. Our DFT code, VASP or ABINIT gives the forces and stresses, and our own scripts fit the constants to them. Outside our DFT code they also relax the atoms, and they correct VASP's stress for its cutoff."}, "notes": ["Our DFT code strained the relaxed crystal, in PBEsol."], "structure": {"origin_choice": 2, "cell": {"a": 4.759, "b": 8.179, "c": 8.502}, "sites": [["Ti", "8a", 0.125, 0.125, 0.125], ["Si", "16f", 0.125, 0.4612, 0.125]], "relaxed_in": "PBEsol", "starting_structure": "a measured one from the Crystallography Open Database"}, "values": {"bulk_modulus_in_GPa": 154, "shear_modulus_in_GPa": 120, "Young's_modulus_in_GPa": 286}, "notes_on_the_results": {"notes": ["Elastic constants in GPa (atoms relaxed under strains of about 2%, x along a and y in the plane of a and b): C₁₁ = 336, C₁₂ = 31.6, C₁₃ = 88.5, C₂₂ = 338, C₂₃ = 27.9, C₃₃ = 427, C₄₄ = 74.9, C₅₅ = 109, C₆₆ = 123.", "A polycrystal, by Hill's mean: bulk modulus 154 GPa, shear modulus 120 GPa, Young's modulus 286 GPa, Poisson's ratio 0.19."]}, "run_times": {"this_calculation": ["Our DFT code, PBEsol relaxation in a fixed cell for the elastic constants, 6 runs (6 atoms, 14×14×14 k-mesh): from 12 s to 35 s (both of those: 4 steps) on 16 vCPUs, summing to 2.0 min."]}}